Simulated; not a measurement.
{"formula": "Y4P2SeS", "space_group": "P2/m", "property": "electric field gradients and quadrupole couplings", "method": {"name": "r²SCAN", "program": "dft", "known_error": "In our tests on 74 crystals, 83 quadrupole couplings of various elements lay typically 10% from the measured ones, and within 25% four times in five, though small ones can be far off."}, "notes": ["The gradients are for atoms at rest. Vzz is the tensor's principal value of largest size. A coupling is the size of eQVzz/h, for the isotope's tabulated quadrupole moment Q (Stone, IAEA, INDC(NDS)-0833, 2021). A site's number counts its element's sites in the structure's order."], "caution": "Some of these results are doubtful; see the notes after them.", "values": {"sites": {"Y1": {"Vzz_1e21_V_per_m2": 0.84, "asymmetry": 0.29}, "Y2": {"Vzz_1e21_V_per_m2": -0.72, "asymmetry": 0.88}, "P1": {"Vzz_1e21_V_per_m2": 0.46, "asymmetry": 0.31}, "P2": {"Vzz_1e21_V_per_m2": 0.54, "asymmetry": 0.09}, "Se": {"Vzz_1e21_V_per_m2": -1.05, "asymmetry": 0.77}, "S": {"Vzz_1e21_V_per_m2": -0.33, "asymmetry": 0.93, "Vzz_axis": "at 47° to its shortest bond (to Y)", "isotope": "33S", "quadrupole_coupling_size_MHz": 0.554, "highest_NQR_line_MHz": 0.314}}}, "structure": {"cell": {"a": 6.926, "b": 3.994, "c": 6.976, "beta": 109.33}, "sites": [["Y", "2m", 0.2599, 0, 0.7667], ["Y", "2n", 0.2494, 0.5, 0.2366], ["P", "1a", 0, 0, 0], ["P", "1e", 0.5, 0.5, 0], ["Se", "1f", 0, 0.5, 0.5], ["S", "1g", 0.5, 0, 0.5]], "relaxed_in": "r²SCAN", "starting_structure": "a calculated one from the Alexandria database"}, "ground_state": {"method": "r²SCAN", "program": "dft", "energy_above_hull_meV_per_atom": 6, "magnetic_order": "none"}, "notes_on_the_results": {"notes": ["By Löwdin's projections, S's p orbital along the axis of Vzz holds 1.60 electrons, and the two across it 1.61 each on average. These counts move charge from anions to cations, so they compare only between sites with like neighbours, and to about 0.03 electron. In our tests an imbalance of under 0.2 electron followed the gradient poorly.", "At Y1, Y2, P1, P2 and Se, a coarser mesh of k-points may change the gradient by up to a quarter, or by 0.04 × 10²¹ V/m² where it is small.", "Where the asymmetry is near 1, Vzz's sign and axis say little."]}, "run_times": {"this_property": ["r²SCAN single point with electric field gradients, 2 runs (8 atoms): 16 s (1,008 k-points) and 24 s (2,200 k-points) on 16 vCPUs (AMD EPYC).", "r²SCAN single point (8 atoms, 480 k-points): 13 s on 16 vCPUs (AMD EPYC).", "Together these used 14 vCPU-minutes."]}}